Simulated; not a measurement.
{"formula": "CuCd2GaTe4", "space_group": "I-42m", "property": "electronic permittivity and Born charges", "method": {"name": "HSE06 perturbation theory, with the ions held, on the structure from r²SCAN+rVV10", "program": "dft", "known_error": "In our tests of HSE06 on 19 crystals without moments, the electronic permittivity was typically 2% from the measured one, and at worst 35% too low."}, "notes": ["Those differ slightly, which adds to the error of any difference between the runs, and can by itself fail a check.", "The indices and the reflectance, at normal incidence, hold well below the gap and above the vibrations, and the polarisability is by Clausius and Mossotti's relation. A single permittivity is a mean over directions, and the single index and the reflectance follow from the mean electronic permittivity. The principal indices are listed lowest first, and the birefringence is their spread.", "Tensors have x along a and y in the plane of a and b, and a Born tensor is that of the atom at its site's listed position, with a row for each direction of the field.", "The structure's stability wasn't tested in HSE06.", "The values leave out spin–orbit coupling.", "The remaining notes are on the crystal's structure and ground state.", "r²SCAN+rVV10 puts Cu's and Ag's filled d levels too high, so such a compound's gap is typically 0.6 to 1.1 eV too narrow, and can close.", "With spin–orbit coupling a gap in r²SCAN+rVV10 is usually too narrow, so it needn't be nearer the real one than the gap without."], "caution": "Some of these results are doubtful; see the notes after them.", "structure": {"cell": {"a": 6.217, "c": 12.656}, "sites": [["Cu", "2a", 0, 0, 0], ["Cd", "4d", 0, 0.5, 0.25], ["Ga", "2b", 0, 0, 0.5], ["Te", "8i", 0.246, 0.246, 0.1125]], "relaxed_in": "r²SCAN+rVV10", "starting_structure": "a calculated one from the Materials Project"}, "values": {"electronic_permittivity": 8.23, "refractive_index": 2.87, "principal_refractive_indices": [2.869, 2.869, 2.87], "birefringence": 0.001, "reflectance_below_the_gap": 0.233, "electronic_polarisability_Å3_per_formula_unit": 41.3, "electronic_permittivity_tensor": [[8.23, 0, 0], [0, 8.23, 0], [0, 0, 8.24]], "born_charges_e": [{"site": "Cu", "mean": 0.9, "tensor": [[0.98, 0, 0], [0, 0.98, 0], [0, 0, 0.75]]}, {"site": "Cd", "mean": 2.19, "tensor": [[2.05, -0.2, 0], [0.2, 2.05, 0], [0, 0, 2.46]]}, {"site": "Ga", "mean": 2.6, "tensor": [[2.68, 0, 0], [0, 2.68, 0], [0, 0, 2.45]]}, {"site": "Te", "mean": -1.97, "tensor": [[-1.94, 0, 0.37], [0, -1.94, 0.37], [0.27, 0.27, -2.03]]}]}, "ground_state": {"method": "r²SCAN+rVV10", "program": "dft", "energy_above_hull_meV_per_atom": 24, "magnetic_order": "none"}, "notes_on_the_results": {"notes": ["The field's first k-mesh was too coarse, so HSE06's response is from a finer one.", "Where the gap without exact exchange is narrow or closed, as it is here, HSE06's electronic permittivity can be far off."]}, "run_times": {"this_property": ["HSE06 single point (8 atoms, 32 k-points): 27 s on 16 vCPUs (AMD EPYC).", "HSE06 DFPT permittivity and Born charges with their ground state (8 atoms, 32 k-points): 16 min on 16 vCPUs (AMD EPYC).", "r²SCAN DFPT permittivity and Born charges with their ground state (8 atoms, 32 k-points): 4.1 min on 4 vCPUs (AMD EPYC).", "r²SCAN DFPT permittivity and Born charges with their ground state (8 atoms, 147 k-points, further k-points of its own for the field's response): 67 s on 16 vCPUs (AMD EPYC).", "HSE06 DFPT permittivity and Born charges with their ground state (8 atoms, 147 k-points, further k-points of its own for the field's response): 3.6 min on 32 vCPUs (AMD EPYC).", "Together these used 6.9 vCPU-hours."]}}